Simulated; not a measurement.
{"formula": "HfTiF6", "space_group": "R-3m", "property": "electronic permittivity and Born charges", "method": {"name": "HSE06 perturbation theory, with the ions held, on the structure from r²SCAN+U (U = 1.4 eV on Ti), in its magnetic order and averaged over that order's domains", "program": "dft", "known_error": "In our tests of HSE06 on 15 magnetic insulators, beside four in which it gave no value or didn't finish, the electronic permittivity was typically 6% from the measured one, and no crystal's mean error was much over 10%, except in two compounds of Eu, whose values were 20 and 51% too high."}, "notes": ["The indices and the reflectance, at normal incidence, hold well below the gap and above the vibrations, and the polarisability is by Clausius and Mossotti's relation. A single permittivity is a mean over directions, and the single index and the reflectance follow from the mean electronic permittivity. The principal indices are listed lowest first, and the birefringence is their spread.", "Tensors have x along a and y in the plane of a and b, and a Born tensor is that of the atom at its site's listed position, with a row for each direction of the field.", "The structure's stability wasn't tested in HSE06.", "The values leave out spin–orbit coupling.", "The remaining notes are on the crystal's structure and ground state.", "In our tests on five chlorides and bromides, the gap in r²SCAN with a U was up to 1.5 eV too narrow. We have tested no fluoride, whose gap may be several eV too narrow.", "r²SCAN+U can choose the wrong magnetic order, or give one to a crystal that really has none.", "With a U, an order of the d orbitals can distort a crystal far more than it really does."], "structure": {"cell": {"a": 5.86, "c": 14.165}, "sites": [["Hf", "3a", 0, 0, 0], ["Ti", "3b", 0, 0, 0.5], ["F", "18h", 0.1611, 0.8389, 0.0815]], "relaxed_in": "r²SCAN+U (U = 1.4 eV on Ti)", "starting_structure": "a calculated one from the Materials Cloud three-dimensional crystals database, as copied in the data set Massive Atomic Diversity"}, "values": {"electronic_permittivity": 2.12, "refractive_index": 1.46, "principal_refractive_indices": [1.448, 1.461, 1.461], "birefringence": 0.013, "reflectance_below_the_gap": 0.035, "electronic_polarisability_Å3_per_formula_unit": 9.12, "electronic_permittivity_tensor": [[2.13, 0, 0], [0, 2.13, 0], [0, 0, 2.1]], "born_charges_e": [{"site": "Hf", "mean": 4.73, "tensor": [[4.75, 0, 0], [0, 4.75, 0], [0, 0, 4.68]]}, {"site": "Ti", "mean": 2.31, "tensor": [[2.3, 0, 0], [0, 2.3, 0], [0, 0, 2.33]]}, {"site": "F", "mean": -1.17, "tensor": [[-1.48, 0.53, -0.68], [0.53, -0.87, 0.4], [-0.7, 0.41, -1.17]]}]}, "ground_state": {"method": "r²SCAN+U", "program": "dft", "energy_above_hull_meV_per_atom": 33, "magnetic_order": "antiferromagnetic"}, "notes_on_the_results": {"notes": ["The remaining notes are on the crystal's structure and ground state.", "The crystal's structure is within 0.1 Å of space group Fm-3m.", "The crystal's relaxation began in space group Fm-3m with 8 atoms in the primitive cell, and didn't keep that symmetry."]}, "run_times": {"this_property": ["HSE06 single point (16 atoms, 18 k-points, spin-polarised): 2.1 min on 16 vCPUs (AMD EPYC).", "HSE06 DFPT permittivity and Born charges with their ground state (16 atoms, 18 k-points, spin-polarised): 6.4 min on 32 vCPUs (AMD EPYC).", "Together these used 4.0 vCPU-hours."]}}